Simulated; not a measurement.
{"formula": "Rb2Co(SeO4)2·6H2O", "space_group": "P2_1/c", "property": "band gap", "method": {"name": "HSE06, without phonons or spin–orbit coupling", "program": "dft", "known_error": "In our tests on 44 magnetic insulators of 3d metals, HSE06 missed the measured gap, mostly an edge of absorption, by 0.7 eV on average, and was usually too wide."}, "notes": ["The least direct gap is taken within one spin.", "Excitations within a partly filled d shell can absorb light far below this gap.", "Coordinates of k are in the reciprocal axes of the conventional cell.", "The remaining notes are on the crystal's structure and ground state.", "r²SCAN+U can choose the wrong magnetic order, or give one to a crystal that really has none."], "caution": "The crystal's structure or ground state is in some doubt; see the notes after the results.", "values": {"band_gap_eV": 4.64, "gap_type": "between opposite spins", "valence_top_at": "zone-boundary point k = (0.5, 0, 0)", "conduction_bottom_at": "Γ", "least_direct_gap_eV": 4.67, "least_direct_gap_at": "Γ", "sizes_of_the_largest_moments_within_atomic_spheres_μB": {"Co": 2.65}}, "structure": {"cell": {"a": 6.372, "b": 12.54, "c": 9.337, "beta": 104.7}, "sites": [["Rb", "4e", 0.3377, 0.1583, 0.6345], ["Co", "2a", 0, 0, 0], ["H", "4e", 0.0105, 0.6852, 0.6472], ["H", "4e", 0.0765, 0.5952, 0.7673], ["H", "4e", 0.092, 0.1239, 0.2447], ["H", "4e", 0.3133, 0.0862, 0.2128], ["H", "4e", 0.3287, 0.6391, 0.5264], ["H", "4e", 0.333, 0.5593, 0.3981], ["Se", "4e", 0.2733, 0.636, 0.0935], ["O", "4e", 0.0195, 0.1108, 0.8311], ["O", "4e", 0.0414, 0.6787, 0.122], ["O", "4e", 0.1644, 0.1095, 0.1659], ["O", "4e", 0.2308, 0.5656, 0.9406], ["O", "4e", 0.2913, 0.5658, 0.4921], ["O", "4e", 0.4017, 0.5599, 0.2326], ["O", "4e", 0.4304, 0.739, 0.0845]], "relaxed_in": "r²SCAN+U (U = 2.3 eV on Co)", "starting_structure": "a measured one from the Crystallography Open Database"}, "ground_state": {"method": "r²SCAN+U", "program": "dft", "energy_above_hull_meV_per_atom": 0, "band_gap_eV": 3.74, "magnetic_order": "ferromagnetic", "kind_of_order_is_decided_in_this_method": false}, "notes_on_the_results": {"notes": ["The valence top is in the minority spin, and the conduction bottom in the other.", "The remaining notes are on the crystal's structure and ground state.", "The magnetic order is undecided, since the lowest states are too close to rank with confidence."]}, "run_times": {"this_property": ["HSE06 single point with band energies (62 atoms, 12 k-points, bands at 6 k-points, spin-polarised): 1.9 min on 32 vCPUs (AMD EPYC)."]}}